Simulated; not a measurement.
{"conductor": "Mo (bcc)", "boundary": "Σ5 (210)[001] symmetric tilt boundary", "disorientation_deg": 36.9, "guest": "Al", "series": ["The resistance that guests add to the Σ5 (210)[001] symmetric tilt boundary of Mo (bcc)", "The resistance that Al adds to conductors' grain boundaries"], "method": "Landauer transmission at zero bias between two semi-infinite perfect crystals, from plane-wave PAW DFT in our DFT code, in r²SCAN, PBEsol and LAK (the meta-GGA of Lebeda, Aschebrock and Kümmel), all on one structure. The junction's potential comes from a slab of 277 atoms, with about 15 Å or more of each crystal, k-points that span 38 Å or more, a Gaussian smearing of 0.1 eV and no search for lower electronic states. Each crystal's potential comes from a bulk run of its own. The plane waves fade out smoothly around 450 eV in r²SCAN, 300 eV in PBEsol and 570 eV in LAK. The conductance per area, G, is averaged over the electrons' energies at 300 K, with the atoms at rest, and is summed over 366 inequivalent k-points in r²SCAN, which the program refined. With G₁ and G₂ the perfect crystals' ballistic conductances, the specific resistance is 1/G − (1/G₁ + 1/G₂)/2, a formula that takes the arriving electrons' directions to be randomised. 1 fΩ m² is 10⁻¹⁵ Ω m². Those sizes and methods are of the cell with 1.13 guests per nm². The clean boundary has the same cutoffs, in its own repeat.", "structure_found_by": "The clean boundary is flat, ordered and at 0 K. 8,089 trials on interatomic potentials, ranked by the learned potential PET-MAD, proposed its forms. r²SCAN relaxed the best in a periodic bicrystal, whose boundaries are about 13 Å apart, and this is the lowest that ended soundly, or the simplest that ties with it. It was then set between two perfect crystals at r²SCAN's lattice, which were held at the offset of that bicrystal's grains, and r²SCAN relaxed the 19 Å between them again, in a slab with about 7 Å or more of each. At 1.13 guests per nm², a learned potential proposed the guest's sites, r²SCAN relaxed 8 of them, and the lowest sound one was taken. Every cell was relaxed as a bicrystal with guests at one of its two boundaries, whose grains could part and slide, and then between perfect crystals as the clean one was. The guests are an ordered array, and not a random one. The dilute guest had no moment over 0.1 μB, so no cell has spin.", "tests": "On 15 ordered grain boundaries in 11 conductors, 25 Å of each crystal in the slab changed the resistance by at most 0.5%. Relaxing a region about 10 Å thicker around each of those boundaries changed its resistance by at most 2%. As a second code, SIESTA with TBtrans repeated 200 of our smaller ordered boundaries in PBEsol, on the same structures and by the same formula. Of those, 95 had a guest, and 183 were drawn at random. It gave no result on 2 more. Our DFT code's whole resistance differed from SIESTA's by a median 1.3%, and by at most 20%. In seven null tests, in which the guest was the host's own atom in a shaken supercell, the resistance came within 1.5% of the clean boundary's, and our margin for a real change is twice that. Without the refined run, what the guests add in the main method moved by a median 0.2% of the clean boundary's resistance, and by at most 3%, in 51 cells of 19 cases. A null test at copper's coherent twin was then 3.6% off, so without that run the margin is 7% at a boundary that reflects under a tenth.", "lab_check": "We found no usable measurement of what a known amount of an impurity adds to a boundary's resistance. On elemental metals' clean boundaries this method missed its lab check, as in earlier studies, since real polycrystals resisted up to several times as much.", "the_dilute_site": {"about": "In r²SCAN, PBEsol and RPBE, on r²SCAN's structures, scaled to each method's lattice, at a fixed length and at 0 K. A negative energy favours the boundary over the guest's lowest site in the bulk. In 20 tests, twice the area moved such an energy by about 0.04 eV on average (3 to 6% of the mean size), and by 0.2 eV at most. The lab check above isn't of these energies.", "sort": "in place of Mo", "distance_from_the_boundary's_plane_A": 0.48, "segregation_energy_eV": {"r²SCAN": -0.27, "PBEsol": -0.19, "RPBE": -0.25}}, "by_coverage": [{"guests_per_nm2": 1.13, "guests'_spacing_along_their_rows_and_between_those_A": [7.0, 12.6], "doubts": ["Some of these results are doubtful; see the notes after them."], "results": {"r²SCAN": {"specific_resistance_fOhm_m2": 0.963, "conductance_per_fOhm_m2": 0.5592, "perfect_crystal's_ballistic_conductance_per_fOhm_m2": 1.21, "percent_of_channels_reflected": 53.9, "program's_estimate_of_the_k_sum's_error_in_the_conductance_percent": 0.8}, "PBEsol": {"specific_resistance_fOhm_m2": 0.914, "conductance_per_fOhm_m2": 0.5838, "perfect_crystal's_ballistic_conductance_per_fOhm_m2": 1.25, "percent_of_channels_reflected": 53.4, "program's_estimate_of_the_k_sum's_error_in_the_conductance_percent": 0.8}, "LAK": {"specific_resistance_fOhm_m2": 1.03, "conductance_per_fOhm_m2": 0.5306, "perfect_crystal's_ballistic_conductance_per_fOhm_m2": 1.17, "percent_of_channels_reflected": 54.5, "program's_estimate_of_the_k_sum's_error_in_the_conductance_percent": 0.8}}, "clean_boundary's_specific_resistance_fOhm_m2": {"r²SCAN": 0.946, "PBEsol": 0.907, "LAK": 0.991}, "added_resistance_fOhm_m2": {"r²SCAN": 0.017, "PBEsol": 0.007, "LAK": 0.036}, "added_as_percent_of_the_clean": {"r²SCAN": 2, "PBEsol": 1, "LAK": 4}, "agreement": "The change is within our margin of 3% in some of the methods.", "in_r²SCAN": {"guest's_neighbours_within_1.25_times_its_shortest_bonds_A": {"Mo": [2.55, 2.57, 2.59, 2.59, 2.61, 2.75, 2.76, 2.77, 2.82, 3.03]}, "widening_over_the_clean_boundary_A": -0.01, "grains'_slide_from_the_start_A": 0.07, "largest_change_in_a_distance_under_3.5_A_from_the_start_A": 0.04, "guest's_Bader_charge_e": 1.36}, "notes_on_the_results": {"doubts": ["In r²SCAN and PBEsol and LAK this cell or the clean one lacks the second, refined self-consistent run, so their difference is less sure."]}}], "the_boundary": {"about": "In r²SCAN, for the clean boundary in the periodic bicrystal. A bond joins atoms within 3.8 Å. An atom is disturbed if its neighbours lie, as a root mean square, over a tenth of the shortest bond from their places in either grain.", "lattice_constants_A": [3.151, 3.151, 3.151], "energy_J_m2": 2.16, "excess_volume_A3_per_A2": 0.24, "repeat's_area_A2": 88.8, "the_boundary's_plane_is": "no mirror or glide plane", "disturbed_atoms_per_nm2": 34.9, "net_bonds_missing_per_nm2": 2.3, "shortest_distances_A": {"bicrystal": {"Mo–Mo": 2.51}, "bulk": {"Mo–Mo": 2.73}}}, "structure_at_1.13_guests_per_nm2": {"guest's_place_among_the_atoms_between_counted_from_0": 52, "repeat_in_the_plane_A": [[12.6031, 0.0, 0.0], [0.0, 7.0453, 0.0]], "lower_crystal": {"fills_the_heights_below_A": 3.377, "vectors_A": [[3.1508, 0.0, 0.0], [0.0, 7.0453, 0.0], [-1.5754, 2.1136, 0.7045]], "atoms_A": [["Mo", 2.385, 0.005, 6.548]]}, "atoms_between_A": [["Mo", 8.684, 5.644, 3.73], ["Mo", 11.836, 5.64, 3.726], ["Mo", 2.386, 5.64, 3.727], ["Mo", 5.536, 5.644, 3.731], ["Mo", 7.109, 0.715, 4.442], ["Mo", 10.258, 0.713, 4.435], ["Mo", 0.809, 0.71, 4.43], ["Mo", 3.962, 0.713, 4.436], ["Mo", 5.537, 2.824, 5.147], ["Mo", 8.682, 2.824, 5.146], ["Mo", 11.834, 2.818, 5.132], ["Mo", 2.386, 2.818, 5.134], ["Mo", 3.962, 4.943, 5.843], ["Mo", 7.108, 4.945, 5.846], ["Mo", 10.255, 4.943, 5.841], ["Mo", 0.808, 4.94, 5.834], ["Mo", 11.831, 0.005, 6.545], ["Mo", 2.387, 0.004, 6.547], ["Mo", 8.677, 0.01, 6.565], ["Mo", 5.538, 0.01, 6.568], ["Mo", 0.807, 2.108, 7.248], ["Mo", 10.254, 2.117, 7.258], ["Mo", 3.962, 2.118, 7.261], ["Mo", 7.107, 2.127, 7.271], ["Mo", 11.828, 4.212, 7.913], ["Mo", 2.387, 4.212, 7.917], ["Mo", 8.68, 4.226, 7.954], ["Mo", 5.535, 4.226, 7.958], ["Mo", 0.805, 6.358, 8.636], ["Mo", 10.242, 6.369, 8.657], ["Mo", 3.971, 6.369, 8.661], ["Mo", 7.107, 6.371, 8.684], ["Mo", 11.832, 1.383, 9.377], ["Mo", 2.381, 1.381, 9.38], ["Mo", 8.677, 1.404, 9.404], ["Mo", 5.535, 1.402, 9.411], ["Mo", 0.802, 3.504, 10.013], ["Mo", 10.271, 3.524, 10.025], ["Mo", 3.942, 3.525, 10.029], ["Mo", 7.107, 3.547, 10.041], ["Mo", 11.84, 5.661, 10.62], ["Mo", 2.367, 5.658, 10.632], ["Mo", 8.725, 5.665, 10.76], ["Mo", 5.498, 5.66, 10.778], ["Mo", 10.213, 0.708, 11.662], ["Mo", 0.801, 0.671, 11.691], ["Mo", 3.99, 0.701, 11.669], ["Mo", 7.097, 0.667, 11.677], ["Mo", 11.845, 2.846, 12.045], ["Mo", 2.356, 2.853, 12.046], ["Mo", 8.7, 2.946, 12.061], ["Mo", 5.507, 2.95, 12.064], ["Al", 0.781, 5.054, 12.611], ["Mo", 10.883, 5.421, 13.046], ["Mo", 3.261, 5.444, 13.075], ["Mo", 8.384, 5.374, 13.294], ["Mo", 5.753, 5.376, 13.325], ["Mo", 0.794, 2.96, 14.138], ["Mo", 10.211, 2.989, 14.127], ["Mo", 7.092, 2.931, 14.127], ["Mo", 3.977, 2.994, 14.126], ["Mo", 11.815, 0.768, 14.574], ["Mo", 8.682, 0.786, 14.563], ["Mo", 2.364, 0.773, 14.582], ["Mo", 5.498, 0.792, 14.567], ["Mo", 0.787, 5.775, 15.271], ["Mo", 10.215, 5.776, 15.5], ["Mo", 3.958, 5.779, 15.517], ["Mo", 7.091, 5.781, 15.571], ["Mo", 11.809, 3.661, 16.123], ["Mo", 2.372, 3.663, 16.125], ["Mo", 8.648, 3.638, 16.157], ["Mo", 5.532, 3.64, 16.161], ["Mo", 0.787, 1.503, 16.776], ["Mo", 10.248, 1.516, 16.805], ["Mo", 3.931, 1.519, 16.808], ["Mo", 7.089, 1.518, 16.828], ["Mo", 11.83, 6.479, 17.5], ["Mo", 2.345, 6.48, 17.504], ["Mo", 8.667, 6.478, 17.538], ["Mo", 5.511, 6.479, 17.541], ["Mo", 0.786, 4.355, 18.196], ["Mo", 10.242, 4.343, 18.242], ["Mo", 3.933, 4.342, 18.247], ["Mo", 7.088, 4.333, 18.278], ["Mo", 11.817, 2.24, 18.909], ["Mo", 2.357, 2.24, 18.91], ["Mo", 8.667, 2.234, 18.933], ["Mo", 5.508, 2.234, 18.935], ["Mo", 0.785, 0.125, 19.611], ["Mo", 10.248, 0.127, 19.63], ["Mo", 3.926, 0.127, 19.632], ["Mo", 7.087, 0.123, 19.646], ["Mo", 5.506, 5.059, 20.349], ["Mo", 2.355, 5.059, 20.335], ["Mo", 11.817, 5.059, 20.333], ["Mo", 8.667, 5.059, 20.348], ["Mo", 7.086, 2.936, 21.054], ["Mo", 3.93, 2.939, 21.045], ["Mo", 0.784, 2.944, 21.031], ["Mo", 10.241, 2.939, 21.043], ["Mo", 8.663, 0.83, 21.752], ["Mo", 5.508, 0.83, 21.753], ["Mo", 2.355, 0.83, 21.744], ["Mo", 11.815, 0.83, 21.743], ["Mo", 10.239, 5.76, 22.453], ["Mo", 7.085, 5.757, 22.459], ["Mo", 3.93, 5.76, 22.453], ["Mo", 0.783, 5.762, 22.449]], "upper_crystal": {"fills_the_heights_above_A": 22.805, "vectors_A": [[-3.1508, 0.0, 0.0], [0.0, -7.0453, 0.0], [1.5754, -2.1136, 0.7045]], "atoms_A": [["Mo", 3.933, 0.122, 19.635]]}}, "run_times": ["r²SCAN relaxation between two leads, in our DFT code (189 atoms): 23 s on one H200.", "r²SCAN relaxation of a bicrystal and its third vector, in our DFT code, 2 runs (146 atoms): 109 to 188 s each on 32 vCPUs (AMD EPYC, Intel Xeon).", "r²SCAN relaxation between two leads, in our DFT code (189 atoms): 529 s on 32 vCPUs (AMD EPYC).", "r²SCAN transmission in our DFT code (277 atoms): 563 s on one H100.", "PBEsol transmission in our DFT code, 2 runs (277 atoms): 484 to 560 s each on one H100.", "LAK transmission in our DFT code, 2 runs (277 atoms): 620 to 682 s each on one H100.", "r²SCAN transmission in our DFT code (277 atoms): 12,319 s on 32 vCPUs (Intel Xeon).", "transmission in our DFT code, with no result as it passed its time limit: 36,004 s on 32 vCPUs (Intel Xeon)."]}